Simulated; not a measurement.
{"material": "monolayer α-In₂Se₃ (tetrahedral In down) on HfTe₂", "family": "contacts to monolayer semiconductors", "design": {"channel": "tetra-down-In2Se3", "contact": "HfTe2", "face": null}, "system": "monolayer α-In₂Se₃ (tetrahedral In down) on HfTe₂", "channel": "α-In₂Se₃ (tetrahedral In down)", "contact": "HfTe₂", "contact_structure": "1T", "contact_face": "(0001)", "method": "One unstrained sheet on a slab of the contact, relaxed in r²SCAN+rVV10 by our DFT code, with 0.1 eV of Gaussian smearing, from a structure that the learned potential PET-MAD had chosen and relaxed. The free sheet's HSE06 band edges, with spin–orbit shifts from r²SCAN in VASP, are placed by the electrostatic potential at the sheet's innermost atoms. The values are the cells' weighted mean.", "check_against_measurements": {"summary": "Against published spectra of 18 monolayers on clean conductors (such as those of Bruix et al.), hole barriers were 0.20 eV off (root mean square, and 0.64 at worst), and the change from one channel to another 0.13 eV off, while three monolayer transistors' electron barriers (Xing et al. and Liu et al.) were 0.16 to 0.63 eV under the calculated ones. The change from one contact to another is much less sure: in those spectra it was 0.23 eV off, no better than predicting no change (0.20), and in devices, mostly of thicker flakes that were calculated as one sheet, it was 0.34 eV off against 0.42, a gain that rests on one laboratory's series, with only 5 of 14 large calculated changes measured at half their size or more. One more measured contact gave no result, as its relaxation didn't settle. A later comparison, with one spectrum each of MoSSe, WSSe, PtTe₂, phosphorene, arsenene and PbI₂ (such as that of Sakano et al.), was worse: their hole barriers were 0.38 eV off (0.73 for phosphorene), and a change of channel 0.41 eV, against 0.73 for predicting none. Beyond those, only the dichalcogenides of Mo and W, PtSe₂, InSe and GaSe were compared. The other properties, the metallic compounds and most of the other contacts weren't.", "properties": {"electron barrier": {"bar": "missed, with an error of 0.23 eV in a change of contact in spectra, against 0.20 for predicting no change, though it met the bar in devices and, over all the spectra, for a change of channel", "least_change_taken_as_resolved": "0.45 eV"}, "hole barrier": {"bar": "missed, with an error of 0.23 eV in a change of contact in spectra, against 0.20 for predicting no change, though it met the bar in devices and, over all the spectra, for a change of channel", "least_change_taken_as_resolved": "0.45 eV"}}, "failed": {"a barrier's change between two contacts, against spectra": "an error in a change of 0.23 eV, against a bar of 0.40 and 0.20 for predicting no change, though it beat that against devices"}}, "limits": "This is an ideal, clean and static contact to an undoped sheet, unlike a metal that is evaporated straight onto one. The free sheet's edges are moved rigidly, which leaves out the contact's screening of the gap and the mixing of their states. Barriers read from transistors can be far lower. Only pure Fe, Co and Ni have spin, and no charge density wave is looked for. The sheet can shift one thin slab's work function by up to about 0.3 eV.", "notes": ["its edges are moved with the potential at its middle, so once carriers enter a band that lies on one side, the barriers can be off by about 0.3 eV"], "definitions": "The electron barrier is the sheet's conduction edge less the Fermi level, and the hole barrier the Fermi level less its valence edge. The spacing is between the two facing planes of atoms. The work of separation parts the two without letting either relax.", "free_sheet": {"structure": "α", "lattice_A": [4.028, 4.028], "ionisation_energy_eV": 5.498, "electron_affinity_eV": 3.96}, "values": {"electron_barrier_eV": 0.915, "hole_barrier_eV": 0.623, "work_function_of_slab_underside_eV": 4.88, "vacuum_level_change_on_adding_sheet_eV": 1.364, "rigid_work_of_separation_J_per_m2": 0.263, "spacing_between_outer_planes_A": 3.316}, "cells": [{"contact_thickness": "2 layers", "contact_strains": [0.0131, 0.0131], "area_A2": 14.05, "weight": 0.67, "values": {"electron_barrier_eV": 0.967, "hole_barrier_eV": 0.571, "work_function_of_slab_underside_eV": 4.917, "vacuum_level_change_on_adding_sheet_eV": 1.38, "rigid_work_of_separation_J_per_m2": 0.279, "spacing_between_outer_planes_A": 3.193}, "largest_force_eV_per_A": 0.012, "structure_from_learned_potential": {"cell_A": [[4.028, 0.0, 0.0], [-2.014, 3.488, 0.0], [0.0, 0.0, 34.323]], "symbols": ["Se", "In", "Se", "In", "Se", "Te", "Hf", "Te", "Te", "Hf", "Te"], "positions_A": [[-0.019, 2.378, 20.586], [-0.021, 4.705, 21.819], [-0.008, 4.659, 24.329], [2.003, 3.482, 26.015], [-0.011, 2.321, 27.323], [-0.009, 0.038, 17.341], [2.007, 1.196, 15.618], [-0.007, 2.362, 13.896], [0.0, 0.0, 10.45], [2.014, 1.163, 8.728], [0.0, 2.326, 7.0]]}, "structure_after_dft": {"cell_A": [[4.028, 0.0, 0.0], [-2.014, 3.488, 0.0], [0.0, 0.0, 34.323]], "symbols": ["Se", "In", "Se", "In", "Se", "Te", "Hf", "Te", "Te", "Hf", "Te"], "positions_A": [[-0.008, 2.343, 20.507], [-0.008, 4.668, 21.749], [-0.011, 4.672, 24.257], [2.003, 3.51, 25.939], [-0.011, 2.348, 27.252], [-0.005, 0.015, 17.314], [2.009, 1.179, 15.593], [-0.005, 2.341, 13.871], [0.0, 0.0, 10.596], [2.014, 1.163, 8.876], [0.0, 2.326, 7.152]]}}, {"contact_thickness": "2 layers", "contact_strains": [-0.0266, -0.0266], "area_A2": 168.6, "weight": 0.33, "values": {"electron_barrier_eV": 0.809, "hole_barrier_eV": 0.729, "work_function_of_slab_underside_eV": 4.805, "vacuum_level_change_on_adding_sheet_eV": 1.332, "rigid_work_of_separation_J_per_m2": 0.228, "spacing_between_outer_planes_A": 3.566}, "largest_force_eV_per_A": 0.003, "structure_from_learned_potential": {"cell_A": [[0.0, 13.953, 0.0], [-12.083, -6.976, 0.0], [0.0, 0.0, 34.955]], "symbols": ["Se", "In", "Se", "In", "Se", "Se", "In", "Se", "In", "Se", "Se", "In", "Se", "In", "Se", "Se", "In", "Se", "In", "Se", "Se", "In", "Se", "In", "Se", "Se", "In", "Se", "In", "Se", "Se", "In", "Se", "In", "Se", "Se", "In", "Se", "In", "Se", "Se", "In", "Se", "In", "Se", "Se", "In", "Se", "In", "Se", "Se", "In", "Se", "In", "Se", "Se", "In", "Se", "In", "Se", "Te", "Te", "Te", "Te", "Te", "Te", "Te", "Te", "Te", "Te", "Te", "Te", "Te", "Hf", "Hf", "Hf", "Hf", "Hf", "Hf", "Hf", "Hf", "Hf", "Hf", "Hf", "Hf", "Hf", "Te", "Te", "Te", "Te", "Te", "Te", "Te", "Te", "Te", "Te", "Te", "Te", "Te", "Te", "Te", "Te", "Te", "Te", "Te", "Te", "Te", "Te", "Te", "Te", "Te", "Te", "Hf", "Hf", "Hf", "Hf", "Hf", "Hf", "Hf", "Hf", "Hf", "Hf", "Hf", "Hf", "Hf", "Te", "Te", "Te", "Te", "Te", "Te", "Te", "Te", "Te", "Te", "Te", "Te", "Te"], "positions_A": [[-16.628, 4.792, 21.169], [-16.61, 7.11, 22.419], [-16.607, 7.115, 24.929], [-14.603, 5.94, 26.622], [-16.626, 4.782, 27.917], [-12.604, 4.785, 21.177], [-12.587, 7.106, 22.425], [-12.589, 7.111, 24.936], [-10.578, 5.947, 26.626], [-12.589, 4.781, 27.933], [-14.586, 8.29, 21.202], [-14.59, 10.605, 22.453], [-14.602, 10.604, 24.961], [-12.594, 9.432, 26.627], [-14.6, 8.262, 27.939], [-16.623, 11.759, 21.254], [-16.649, 14.099, 22.454], [-16.621, 14.087, 24.962], [-14.6, 12.92, 26.654], [-16.617, 11.756, 27.955], [-10.58, 8.262, 21.174], [-10.578, 10.599, 22.393], [-10.582, 10.599, 24.905], [-8.566, 9.435, 26.594], [-10.571, 8.278, 27.922], [-12.601, 11.787, 21.195], [-12.612, 14.106, 22.425], [-12.598, 14.097, 24.934], [-10.572, 12.922, 26.589], [-12.57, 11.76, 27.929], [-14.644, 15.264, 21.208], [-14.625, 17.592, 22.425], [-14.603, 17.578, 24.935], [-12.584, 16.41, 26.625], [-14.598, 15.253, 27.941], [-6.58, 8.253, 21.196], [-6.571, 10.604, 22.391], [-6.547, 10.594, 24.903], [-4.532, 9.429, 26.626], [-6.557, 8.285, 27.93], [-8.575, 11.76, 21.135], [-8.578, 14.077, 22.386], [-8.56, 14.093, 24.898], [-6.547, 12.916, 26.585], [-8.56, 11.76, 27.896], [-10.597, 15.251, 21.168], [-10.601, 17.563, 22.422], [-10.578, 17.578, 24.933], [-8.558, 16.412, 26.618], [-10.567, 15.238, 27.917], [-6.536, 15.239, 21.186], [-6.562, 17.548, 22.449], [-6.544, 17.576, 24.957], [-4.536, 16.405, 26.648], [-6.554, 15.228, 27.923], [-8.569, 18.704, 21.203], [-8.585, 21.041, 22.428], [-8.565, 21.054, 24.937], [-6.549, 19.901, 26.654], [-8.568, 18.732, 27.939], [-0.002, 0.004, 17.656], [-0.944, 3.742, 17.626], [-3.734, 1.08, 17.629], [-6.497, -1.606, 17.671], [-9.282, -4.293, 17.667], [-1.843, 7.488, 17.619], [-4.642, 4.834, 17.582], [-7.432, 2.173, 17.635], [-10.221, -0.542, 17.668], [-2.775, 11.257, 17.653], [-5.542, 8.578, 17.626], [-8.34, 5.925, 17.625], [-11.137, 3.225, 17.656], [-1.554, 1.588, 15.842], [-2.464, 5.349, 15.807], [-5.272, 2.676, 15.816], [-8.05, -0.004, 15.873], [-10.836, -2.698, 15.867], [-3.379, 9.112, 15.836], [-6.185, 6.446, 15.809], [-8.983, 3.768, 15.843], [-11.751, 1.066, 15.856], [-4.331, -1.091, 15.86], [-7.111, -3.76, 15.868], [-9.914, 7.516, 15.857], [-0.608, 11.799, 15.862], [-2.167, -0.555, 14.054], [-3.091, 3.2, 14.023], [-5.892, 0.512, 14.052], [-8.666, -2.148, 14.073], [-11.458, -4.829, 14.056], [-4.01, 6.983, 14.02], [-6.823, 4.294, 14.024], [-9.589, 1.605, 14.059], [-0.275, 5.899, 14.046], [-4.952, 10.73, 14.057], [-7.751, 8.072, 14.047], [-10.535, 5.376, 14.053], [-1.212, 9.659, 14.051], [0.0, 0.0, 10.592], [-0.93, 3.756, 10.592], [-3.718, 1.073, 10.592], [-6.506, -1.61, 10.592], [-9.295, -4.293, 10.592], [-1.859, 7.513, 10.592], [-4.648, 4.83, 10.592], [-7.436, 2.147, 10.592], [-10.224, -0.537, 10.592], [-2.788, 11.27, 10.592], [-5.577, 8.586, 10.592], [-8.366, 5.903, 10.592], [-11.154, 3.22, 10.592], [-1.549, 1.61, 8.796], [-2.479, 5.366, 8.796], [-5.267, 2.683, 8.796], [-8.056, 0.0, 8.796], [-10.844, -2.683, 8.796], [-3.408, 9.123, 8.796], [-6.197, 6.44, 8.796], [-8.985, 3.756, 8.796], [-11.774, 1.073, 8.796], [-4.338, -1.073, 8.796], [-7.126, -3.756, 8.796], [-9.915, 7.513, 8.796], [-0.62, 11.806, 8.796], [-2.169, -0.537, 7.0], [-3.098, 3.22, 7.0], [-5.887, 0.537, 7.0], [-8.675, -2.147, 7.0], [-11.464, -4.83, 7.0], [-4.028, 6.976, 7.0], [-6.816, 4.293, 7.0], [-9.605, 1.61, 7.0], [-0.31, 5.903, 7.0], [-4.957, 10.733, 7.0], [-7.746, 8.05, 7.0], [-10.534, 5.366, 7.0], [-1.239, 9.66, 7.0]]}, "structure_after_dft": {"cell_A": [[0.0, 13.953, 0.0], [-12.083, -6.976, 0.0], [0.0, 0.0, 34.955]], "symbols": ["Se", "In", "Se", "In", "Se", "Se", "In", "Se", "In", "Se", "Se", "In", "Se", "In", "Se", "Se", "In", "Se", "In", "Se", "Se", "In", "Se", "In", "Se", "Se", "In", "Se", "In", "Se", "Se", "In", "Se", "In", "Se", "Se", "In", "Se", "In", "Se", "Se", "In", "Se", "In", "Se", "Se", "In", "Se", "In", "Se", "Se", "In", "Se", "In", "Se", "Se", "In", "Se", "In", "Se", "Te", "Te", "Te", "Te", "Te", "Te", "Te", "Te", "Te", "Te", "Te", "Te", "Te", "Hf", "Hf", "Hf", "Hf", "Hf", "Hf", "Hf", "Hf", "Hf", "Hf", "Hf", "Hf", "Hf", "Te", "Te", "Te", "Te", "Te", "Te", "Te", "Te", "Te", "Te", "Te", "Te", "Te", "Te", "Te", "Te", "Te", "Te", "Te", "Te", "Te", "Te", "Te", "Te", "Te", "Te", "Hf", "Hf", "Hf", "Hf", "Hf", "Hf", "Hf", "Hf", "Hf", "Hf", "Hf", "Hf", "Hf", "Te", "Te", "Te", "Te", "Te", "Te", "Te", "Te", "Te", "Te", "Te", "Te", "Te"], "positions_A": [[-16.621, 4.789, 21.116], [-16.604, 7.106, 22.376], [-16.612, 7.112, 24.885], [-14.608, 5.942, 26.57], [-16.631, 4.785, 27.874], [-12.596, 4.786, 21.122], [-12.578, 7.104, 22.38], [-12.592, 7.108, 24.888], [-10.583, 5.952, 26.573], [-12.593, 4.785, 27.886], [-14.584, 8.286, 21.151], [-14.583, 10.601, 22.411], [-14.606, 10.602, 24.918], [-12.598, 9.436, 26.573], [-14.604, 8.264, 27.891], [-16.616, 11.761, 21.206], [-16.634, 14.099, 22.418], [-16.624, 14.085, 24.924], [-14.604, 12.924, 26.604], [-16.622, 11.758, 27.91], [-10.577, 8.264, 21.118], [-10.568, 10.599, 22.352], [-10.583, 10.597, 24.861], [-8.571, 9.439, 26.545], [-10.578, 8.282, 27.876], [-12.594, 11.784, 21.146], [-12.594, 14.106, 22.382], [-12.6, 14.094, 24.89], [-10.576, 12.927, 26.539], [-12.574, 11.764, 27.882], [-14.631, 15.263, 21.163], [-14.613, 17.595, 22.382], [-14.608, 17.577, 24.89], [-12.587, 16.414, 26.571], [-14.601, 15.258, 27.895], [-6.569, 8.256, 21.153], [-6.561, 10.607, 22.353], [-6.55, 10.594, 24.862], [-4.537, 9.433, 26.577], [-6.564, 8.288, 27.886], [-8.567, 11.76, 21.085], [-8.567, 14.079, 22.344], [-8.564, 14.09, 24.854], [-6.552, 12.919, 26.537], [-8.566, 11.764, 27.854], [-10.586, 15.254, 21.113], [-10.593, 17.565, 22.378], [-10.582, 17.576, 24.886], [-8.562, 16.414, 26.566], [-10.571, 15.243, 27.872], [-6.529, 15.243, 21.136], [-6.555, 17.553, 22.408], [-6.547, 17.574, 24.915], [-4.539, 16.408, 26.597], [-6.559, 15.231, 27.878], [-8.563, 18.711, 21.155], [-8.581, 21.047, 22.386], [-8.568, 21.054, 24.894], [-6.554, 19.903, 26.604], [-8.575, 18.735, 27.892], [-0.007, 0.001, 17.585], [-0.946, 3.741, 17.562], [-3.737, 1.076, 17.565], [-6.503, -1.608, 17.6], [-9.289, -4.294, 17.596], [-1.851, 7.491, 17.556], [-4.649, 4.832, 17.526], [-7.441, 2.167, 17.57], [-10.227, -0.543, 17.598], [-2.78, 11.259, 17.583], [-5.553, 8.581, 17.559], [-8.352, 5.921, 17.561], [-11.147, 3.224, 17.586], [-1.559, 1.598, 15.777], [-2.474, 5.357, 15.752], [-5.277, 2.682, 15.759], [-8.057, 0.001, 15.806], [-10.843, -2.689, 15.8], [-3.391, 9.119, 15.772], [-6.192, 6.45, 15.753], [-8.988, 3.77, 15.779], [-11.762, 1.071, 15.79], [-4.339, -1.082, 15.793], [-7.12, -3.753, 15.8], [-9.918, 7.522, 15.79], [-0.616, 11.805, 15.791], [-2.173, -0.549, 13.998], [-3.099, 3.206, 13.976], [-5.897, 0.52, 13.999], [-8.674, -2.145, 14.015], [-11.465, -4.828, 14.001], [-4.018, 6.982, 13.972], [-6.826, 4.296, 13.977], [-9.598, 1.608, 14.004], [-0.289, 5.9, 13.994], [-4.957, 10.733, 14.001], [-7.753, 8.068, 13.994], [-10.538, 5.376, 13.998], [-1.222, 9.659, 13.996], [0.0, 0.0, 10.716], [-0.93, 3.756, 10.716], [-3.718, 1.073, 10.716], [-6.506, -1.61, 10.716], [-9.295, -4.293, 10.716], [-1.859, 7.513, 10.716], [-4.648, 4.83, 10.716], [-7.436, 2.147, 10.716], [-10.224, -0.537, 10.716], [-2.788, 11.27, 10.716], [-5.577, 8.586, 10.716], [-8.366, 5.903, 10.716], [-11.154, 3.22, 10.716], [-1.549, 1.61, 8.93], [-2.479, 5.366, 8.93], [-5.267, 2.683, 8.93], [-8.056, 0.0, 8.93], [-10.844, -2.683, 8.93], [-3.408, 9.123, 8.93], [-6.197, 6.44, 8.93], [-8.985, 3.756, 8.93], [-11.774, 1.073, 8.93], [-4.338, -1.073, 8.93], [-7.126, -3.756, 8.93], [-9.915, 7.513, 8.93], [-0.62, 11.806, 8.93], [-2.169, -0.537, 7.137], [-3.098, 3.22, 7.137], [-5.887, 0.537, 7.137], [-8.675, -2.147, 7.137], [-11.464, -4.83, 7.137], [-4.028, 6.976, 7.137], [-6.816, 4.293, 7.137], [-9.605, 1.61, 7.137], [-0.31, 5.903, 7.137], [-4.957, 10.733, 7.137], [-7.746, 8.05, 7.137], [-10.534, 5.366, 7.137], [-1.239, 9.66, 7.137]]}}], "notes_on_the_results": {"notes": ["the sheet is polar, so its ionisation energy and affinity are those of the side that faces the contact; on the free sheet's far side the vacuum level differs from that side's by +1.36 eV, in r²SCAN"]}, "run_times": ["starting structure from the learned potential PET-MAD, 2 runs (11 to 138 atoms): 15 to 26 s each on 16 vCPUs (Intel Xeon).", "r²SCAN+rVV10 relaxation in our DFT code (11 atoms): 49 s on 16 vCPUs (AMD EPYC).", "r²SCAN+rVV10 single point in our DFT code (11 atoms): 50 s on 16 vCPUs (Intel Xeon).", "r²SCAN+rVV10 single points on the whole and its two parts in our DFT code (11 atoms): 28 s on 16 vCPUs (AMD EPYC).", "r²SCAN+rVV10 relaxation in our DFT code (138 atoms): 1,985 s on 60 vCPUs (AMD EPYC).", "r²SCAN+rVV10 single point in our DFT code (138 atoms): 403 s on 60 vCPUs (AMD EPYC).", "r²SCAN+rVV10 single points on the whole and its two parts in our DFT code (138 atoms): 476 s on 60 vCPUs (AMD EPYC)."]}